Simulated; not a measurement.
{"formula": "Mg2TeS", "space_group": "P3m1", "property": "point defect", "of": {"defect": "Te vacancy"}, "method": {"name": "r²SCAN+rVV10 supercell at one k-point, searched from several starting structures in PBEsol, corrected for its size, and set against HSE06's band edges", "program": "VASP 6.6.1, with our DFT code for the band edges and the permittivity, and pydefect 0.10.1 for the correction", "known_error": "Seven anion vacancies' levels were 0.6 eV from measured ones on average; formation energies were 0.5 eV off for Schottky and Frenkel pairs, nearly all in halides, and a like calculation of neutral oxygen vacancies was 0.8 eV off."}, "notes": ["Charges from +2 to 0 were calculated, in a supercell of 48 atoms whose images lie 11.0 Å apart. There, at one mean-value k-point, away from Γ, VASP relaxed seven defect structures with PBEsol, and then, with r²SCAN+rVV10, the best at each charge that the defect held. A relaxation stops, often at its first step in the second functional, once it is predicted to gain under 4 meV more in the first or 8 meV in the second, and that gain is counted. One that runs out of steps may have up to 50 meV left. The size correction (after Kumagai and Oba) uses a static permittivity of 7.0 to 7.7 by axis.", "Only the nearest neighbours are listed, so longer bonds may be left out.", "The remaining notes are on the crystal's structure and ground state.", "The gap in r²SCAN+rVV10 is typically 20 to 30% too narrow, by our tests.", "With spin–orbit coupling a gap in r²SCAN+rVV10 is usually too narrow, so it needn't be nearer the real one than the gap without."], "caution": "Some of these results are doubtful; see the notes after them.", "values": {"host_band_gap_eV": 2.4, "stable_charges": [2, 1, 0], "further_charges_may_be_stable": true, "transition_levels": [{"charges": "+2/+1", "above_valence_band_eV": 0.72, "below_conduction_band_eV": 1.67}, {"charges": "+1/0", "above_valence_band_eV": 0.99, "below_conduction_band_eV": 1.41}], "formation_energy_with_fermi_level_at_valence_band_top_eV": {"+2": -0.79, "+1": -0.06, "0": 0.93}, "formation_energy_with_fermi_level_in_mid_gap_eV": 0.93, "growth_for_these_energies": {"favours_the_defect": "most", "chemical_potentials_from_elements_at_0_K_eV": {"Te": -2.06}, "in_equilibrium_with": ["the phases into which the crystal would decompose, in its place", "elemental Mg", "solid MgTe from the Materials Project"]}, "opposite_growth": {"chemical_potentials_from_elements_at_0_K_eV": {"Te": -0.09}, "in_equilibrium_with": ["the phases into which the crystal would decompose, in its place", "solid MgTe from the Materials Project", "solid MgTe₂ from the Materials Project"], "adds_to_formation_energy_eV": 1.97}, "unpaired_electrons": {"+2": 0, "+1": 1, "0": 0}, "capture_of_a_carrier": {"charge_before": 1, "captures": "electron", "zero_phonon_line_eV": 1.41, "relaxation_energy_eV": 0.81, "mean_phonon_energy_meV": 27, "huang_rhys_factor": 29.9, "classical_barrier_to_nonradiative_capture_eV": 0.11, "emission_peak_if_radiative_eV": 0.6, "emission_width_at_300_K_eV": 0.5}}, "structure": {"cell": {"a": 4.275, "c": 6.96}, "sites": [["Mg", "1a", 0, 0, 0], ["Mg", "1b", "1/3", "2/3", 0.4371], ["Te", "1a", 0, 0, 0.5984], ["S", "1b", "1/3", "2/3", 0.0867]], "relaxed_in": "r²SCAN+rVV10", "starting_structure": "a calculated one from the Open Quantum Materials Database"}, "ground_state": {"method": "r²SCAN+rVV10", "program": "our DFT code", "energy_above_hull_meV_per_atom": 91, "magnetic_order": "none"}, "notes_on_the_results": {"notes": ["Aligned by the mean electrostatic potential, HSE06's valence-band top lies 0.30 eV below r²SCAN+rVV10's, and its conduction-band bottom 0.03 eV above r²SCAN+rVV10's, whose gap is 2.07 eV with the supercell's settings. These values leave out spin–orbit coupling, which narrows the ground state's gap by 0.27 eV. Unless it is said below, a deep level stays put while those edges move, so its depth changes by that edge's shift.", "At a charge of +2, one Mg atom nearby moves 1.0 Å away from the site, and then has 3 S at 2.49 Å and 1 Te at 3.12 Å. At a charge of +1, with one unpaired electron, its 4 nearest Mg (at first 2.71 to 2.80 Å away) move by up to 0.9 Å outwards and 0.2 Å inwards. At a charge of 0, its 4 nearest Mg (at first 2.71 to 2.80 Å away) move by up to 0.9 Å outwards and 0.5 Å inwards.", "These energies put the crystal 91 meV per atom above its competing phases of other formulas, so it is taken as level with them, which narrows the chemical potentials' range or fixes them.", "At a charge of +1 the defect can capture an electron from the conduction-band bottom, which frees 1.41 eV. The atoms then move, by 3.3 amu^½ Å in mass-weighted distance, and give 0.81 eV to phonons, so the emission peaks at 0.60 eV. Of that relaxation, 0.15 eV is the correction for the cell's size, mostly for the ions' polarisation beyond it. The motion and its forces are only those within the cell. By the forces that set off that motion, the phonons' mean energy is 27 meV, and so the Huang–Rhys factor is 30. That makes the band 0.35 eV wide at half its height in the cold, and 0.50 eV at 300 K. The two states' parabolas cross 0.11 eV up, which is the classical barrier to capture without light. Any error in HSE06's gap passes into these energies. Stiff modes rule the phonons' mean energy, so the Huang–Rhys factor is a lower bound. In our tests in GaN, this method's emission peaks were 0.15 to 0.9 eV too low.", "No run was made at a negative charge, since the search stops where PBEsol shows no level of the defect's own for more electrons, so such a state isn't ruled out.", "With the Fermi level less than 0.39 eV above the valence-band top its energy is below zero, so it would form until it had pushed the Fermi level back. No growth is in equilibrium with so unstable a crystal. Its own atoms' chemical potentials are on average 0.09 eV higher than those that are used, and one element's may be many times that, which would shift the formation energies, but not the levels.", "The remaining notes are on the crystal's structure and ground state.", "Another structure of this formula, one from Alexandria in space group I-42d, lies 35 meV per atom below the crystal."]}, "run_times": {"this_property": ["Our DFT code, r²SCAN single point, 2 runs (4 atoms): 9 s (108 k-points) and 10 s (450 k-points) on 4 vCPUs (AMD EPYC).", "Our DFT code, r²SCAN single point with band energies, 2 runs (4 atoms, 108 k-points): 6 s (bands at 3 k-points) and 11 s (bands at 69 k-points) on 4 vCPUs (AMD EPYC).", "Our DFT code, HSE06 single point (4 atoms, 108 k-points): 23 s on 16 vCPUs (Intel Xeon).", "Our DFT code, r²SCAN single point with band energies (4 atoms, 240 k-points, bands at 4 k-points): 4 s on 4 vCPUs (Intel Xeon).", "Our DFT code, r²SCAN DFPT Γ-point phonons, permittivity and Born charges with their ground state (4 atoms, 196 k-points, further k-points of its own for the field's response): 49 s on 4 vCPUs (Intel Xeon).", "pydefect, finite-size charge corrections, 7 runs: 2 to 3 s each on 4 vCPUs, summing to 16 s.", "Its runs, timed or not, include those on the perfect crystal, and any on an element, but not those behind its hull of competing phases."]}}